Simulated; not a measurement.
{"formula": "Na2TiSiS5", "space_group": "Cmc2_1", "property": "Bader charges", "method": {"name": "r²SCAN, with Bader's analysis of the density", "program": "our DFT code", "known_error": "In our tests on over 100 crystals, our DFT code's and VASP's mean charges of an element differed by 0.01 e in the median, and by about 0.3 e at most, in perchlorates, where our DFT code's match a calculation with all the electrons."}, "notes": ["Sites are numbered by element in the order of the structure's list, and are given only where an element's atoms differ by 0.05 e or more.", "A Bader charge is not an oxidation state: in a salt it's usually smaller, and in an alloy it also counts how the atoms share the space.", "Our own script averages the atoms' charges, and gives any maximum of the density on a bond between two like atoms of a non-metal or metalloid to those atoms.", "The remaining notes are on the crystal's structure and ground state.", "The gap in r²SCAN is typically 20 to 30% too narrow, by our tests."], "values": {"mean_charges_e": {"Na": 0.87, "Ti": 1.83, "Si": 2.65, "S": -1.25}, "charges_of_unlike_sites_e": {"S1": -1.34, "S2": -1.12, "S3": -1.29, "S4": -1.05, "S5": -1.43}, "mean_basin_volumes_Å3": {"Na": 9.6, "Ti": 9.3, "Si": 6.0, "S": 30.7}}, "structure": {"cell": {"a": 3.519, "b": 17.176, "c": 12.46}, "sites": [["Na", "4a", 0, 0.1122, 0], ["Na", "4a", 0, 0.1219, 0.3503], ["Ti", "4a", 0, 0.223, 0.628], ["Si", "4a", 0, 0.431, 0.2462], ["S", "4a", 0, 0.0509, 0.6398], ["S", "4a", 0, 0.2896, 0.0011], ["S", "4a", 0, 0.3083, 0.2702], ["S", "4a", 0, 0.3468, 0.6684], ["S", "4a", 0, 0.4911, 0.3871]], "relaxed_in": "r²SCAN", "starting_structure": "a calculated one from the Alexandria database"}, "ground_state": {"method": "r²SCAN", "program": "our DFT code", "energy_above_hull_meV_per_atom": 41, "magnetic_order": "none"}, "run_times": {"this_property": ["Our DFT code, r²SCAN single point with Bader charges (18 atoms, 135 k-points): 34 s on 4 vCPUs (AMD EPYC)."]}}